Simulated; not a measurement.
{"formula": "AlPSe", "space_group": "P2_1/m", "property": "spin–orbit splittings at the band edges", "method": {"name": "r²SCAN with spin–orbit coupling", "program": "dft", "known_error": "In our tests on 11 semiconductors with no atom heavier than tellurium, r²SCAN's split-off energies were typically 5% under the measured ones (in Carrier and Wei, arXiv:cond-mat/0403409), while its gaps are usually too narrow, and its spin splittings have had only one test against measurement (Sakano et al., arXiv:1205.3005)."}, "notes": ["The bands, and so the gap, were made self-consistent with spin–orbit coupling, with no atom moved.", "The crystal has an inversion, which with time reversal keeps every level twofold, so no band's spins are split.", "Coordinates of k are in the reciprocal axes of the conventional cell."], "caution": "The crystal's structure or ground state is in some doubt; see the notes after the results.", "values": {"r²SCAN_gap_without_the_coupling_eV": 1.03, "r²SCAN_gap_with_the_coupling_eV": 1.03, "valence_top_at": "near k = (0.29, 0, −0.1)", "conduction_bottom_at": "zone-boundary point k = (0.5, 0, 0)", "valence_spin_splitting_meV": 0, "valence_spin_splitting_coefficient_α_eV_Å": 0, "conduction_spin_splitting_meV": 0, "conduction_spin_splitting_coefficient_α_eV_Å": 0}, "structure": {"cell": {"a": 6.289, "b": 3.584, "c": 6.947, "beta": 106.85}, "sites": [["Al", "2e", 0.1043, 0.25, 0.3665], ["P", "2e", 0.125, 0.25, 0.0374], ["Se", "2e", 0.7285, 0.25, 0.409]], "relaxed_in": "r²SCAN+rVV10", "starting_structure": "a calculated one from the Alexandria database"}, "ground_state": {"method": "r²SCAN+rVV10", "program": "dft", "energy_above_hull_meV_per_atom": 139, "magnetic_order": "none"}, "notes_on_the_results": {"notes": ["Without the coupling, neither edge is a threefold level that lies clear of the other bands, so no split-off energy is given.", "The remaining notes are on the crystal's structure and ground state.", "At its size, the gap in r²SCAN+rVV10 is typically 20 to 40% too narrow, by our tests, and can be under half the real one."]}, "run_times": {"this_property": ["r²SCAN single point, 2 runs (6 atoms): 4 s (72 k-points) and 14 s (270 k-points) on 4 vCPUs.", "r²SCAN single point with band energies, 3 runs (6 atoms, 72 k-points): from 6 s (bands at 43 k-points) to 12 s (bands at 30 k-points) on 4 vCPUs, summing to 26 s.", "r²SCAN+SOC single point with band energies (6 atoms, 72 k-points, with a search for the band edges over many further k-points): 8 s on 16 vCPUs (AMD EPYC).", "Together these used 5.1 vCPU-minutes."]}}